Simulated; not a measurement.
{"formula": "FeSbSe", "space_group": "P2_1/c", "property": "lattice thermal conductivity", "of": {"temperature_K": 600}, "method": {"name": "the phonons' Boltzmann equation with three-phonon, four-phonon and isotope scattering, and wave-like tunnelling between branches, on forces from r²SCAN", "program": "The DFT code, phono3py 4.13 and FourPhonon 1.3, with our own scripts for the force constants", "known_error": "In our test of r²SCAN near 300 K on 44 crystals that are bonded in three dimensions, it lay typically 13% above single crystals' measured values and 50% above polycrystals', and one in ten was off by a factor of 2."}, "notes": ["The crystal is taken as perfectly ordered, and any mixing of its elements on one kind of site, as in a solid solution, would usually lower the conductivity, and greatly if their masses differ widely.", "The conductivity is a mean over directions, for the perfect lattice as it is at 0 K, whether or not that survives to this temperature.", "The force constants were fitted to the forces in 118 randomly displaced supercells, with Born charges found by perturbation theory with r²SCAN.", "The strongest bonds set the cubic forces' share, which says little of a loosely held atom.", "The carriers' medians are weighted by the heat that each mode carries, and that of the free path needn't be the product of the other two. These medians follow whichever modes still carry the heat, so more scattering can raise them.", "Branches are counted from the lowest at each wavevector.", "The phonons' mesh has 729 wavevectors, and a listed mode's share of the heat is that of all its equivalent wavevectors together. The modes nearest Γ also stand for the longer waves that the mesh misses, so their shares, and those of the lowest frequencies, depend on the mesh.", "Tunnelling between branches is in the conductivity, and is left out of the shares of the heat and of the medians.", "The grains' walls are taken to scatter every phonon. The values by axis within one grain have the bulk crystal's tunnelling.", "Wavevectors q are in the reciprocal axes of the conventional cell.", "The values leave out spin–orbit coupling."], "caution": "The crystal's structure or ground state is in some doubt; see the notes after the results.", "values": {"conductivity_W_per_m_K": 7.6, "conductivity_by_axis_W_per_m_K": {"a": 7.8, "b": 7.3, "c": 7.9}, "principal_conductivities_W_per_m_K": [7.3, 7.5, 8.0], "isotopically_pure_conductivity_W_per_m_K": 7.7, "conductivity_in_100_nm_grains_W_per_m_K": 4.9, "conductivity_by_axis_within_one_100_nm_grain_W_per_m_K": {"a": 5.0, "b": 5.0, "c": 5.1}, "frequency_below_which_heat_is_carried_in_100_nm_grains_cm-1": {"50%": 83, "90%": 169}, "percent_of_heat_by_the_lowest_three_branches_in_100_nm_grains": 71, "lattice_thermal_diffusivity_mm2_per_s": 3.4, "isochoric_heat_capacity_MJ_per_m3_K": 2.25, "heat_carriers": {"median_free_path_nm": 41, "median_speed_km_per_s": 3.0, "median_lifetime_ps": 13, "percent_of_heat_capacity_that_carries_half_the_heat": 1.3}, "frequency_below_which_heat_is_carried_cm-1": {"50%": 71, "90%": 137}, "percent_of_heat_by_frequency_cm-1": {"0 to 20": 4, "20 to 40": 19, "40 to 60": 18, "60 to 80": 20, "80 to 100": 18, "100 to 120": 8, "120 to 140": 4, "140 to 160": 2, "160 to 180": 3, "180 to 200": 2, "over 200": 3}, "percent_of_heat_by_branch": {"1": 32, "2": 23, "3": 25, "4": 3, "5": 4, "6": 1, "7 to 36": 12}, "modes_that_carry_the_most_heat": [{"branch": 3, "at": "q = (1/9, 0, 0)", "equivalent_wavevectors": 2, "frequency_cm-1": 36, "speed_km_per_s": 5.5, "lifetime_ps": 49, "percent_of_heat": 1.9}, {"branch": 3, "at": "q = (1/9, 0, −1/9)", "equivalent_wavevectors": 2, "frequency_cm-1": 38, "speed_km_per_s": 5.3, "lifetime_ps": 50, "percent_of_heat": 1.9}, {"branch": 3, "at": "q = (0, 0, 1/9)", "equivalent_wavevectors": 2, "frequency_cm-1": 36, "speed_km_per_s": 5.5, "lifetime_ps": 41, "percent_of_heat": 1.6}, {"branch": 1, "at": "q = (0, 0, 1/9)", "equivalent_wavevectors": 2, "frequency_cm-1": 20, "speed_km_per_s": 3.2, "lifetime_ps": 120, "percent_of_heat": 1.6}, {"branch": 3, "at": "q = (0, 1/9, 0)", "equivalent_wavevectors": 2, "frequency_cm-1": 35, "speed_km_per_s": 5.7, "lifetime_ps": 34, "percent_of_heat": 1.4}, {"branch": 3, "at": "q = (1/9, 1/9, 0)", "equivalent_wavevectors": 4, "frequency_cm-1": 48, "speed_km_per_s": 5.4, "lifetime_ps": 21, "percent_of_heat": 1.4}, {"branch": 3, "at": "q = (0, 1/9, 1/9)", "equivalent_wavevectors": 4, "frequency_cm-1": 48, "speed_km_per_s": 5.4, "lifetime_ps": 20, "percent_of_heat": 1.2}, {"branch": 1, "at": "q = (1/9, 0, 0)", "equivalent_wavevectors": 2, "frequency_cm-1": 20, "speed_km_per_s": 3.0, "lifetime_ps": 99, "percent_of_heat": 1.2}], "heat_capacity_weighted_anharmonic_linewidth_percent_of_frequency": 0.92, "cubic_forces_at_classical_thermal_displacements_percent_of_harmonic": 18, "four_phonon_percent_of_heat_carrying_phonons_scattering": 4, "tunnelling_percent_of_conductivity": 2}, "structure": {"cell": {"a": 6.205, "b": 6.099, "c": 6.211, "beta": 113.35}, "sites": [["Fe", "4e", 0.2096, 0.0089, 0.202], ["Sb", "4e", 0.3569, 0.638, 0.1248], ["Se", "4e", 0.1461, 0.1376, 0.8278]], "relaxed_in": "r²SCAN", "starting_structure": "a calculated one from the Materials Project"}, "ground_state": {"method": "r²SCAN", "program": "dft", "energy_above_hull_meV_per_atom": 137, "magnetic_order": "none"}, "notes_on_the_results": {"notes": ["The direction of the lowest principal value lies along b.", "The conductivity would be 5% higher without four-phonon scattering, and 1% lower in the relaxation-time approximation.", "Our own correction for the longest sound waves, which phono3py's mesh samples poorly, gives 11% of the conductivity.", "Tunnelling isn't calculated again for the mean values without four-phonon scattering, with one isotope of each element and in grains, but is held at 0.16 W/(m K).", "By the fitted force constants, the lowest optical mode at Γ is 98 cm⁻¹, with 73% of its kinetic energy on Sb and 23% on Se; and the lowest mode of the waves that double the cell, at q = (1/2, 0, 0), is 73 cm⁻¹, moving the atoms mostly along c, with 44% of its kinetic energy on Sb, 38% on Se and 18% on Fe.", "A separate calculation of its harmonic spectrum, by frozen waves, found no imaginary mode at its own wavevectors.", "The remaining notes are on the crystal's structure and ground state.", "Without spin–orbit coupling, a narrow gap in r²SCAN of a compound of Sb, Te, Hg or Tl can be too wide as well as too narrow."]}, "run_times": {"this_property": ["Drawing of randomly displaced supercells: 1 s on 4 vCPUs (AMD EPYC).", "r²SCAN single point, 98 runs: from 10 s (48 atoms, 2×2×2 k-mesh) to 58 s (60 atoms, 2×2×2 k-mesh) on 16 vCPUs, summing to 38 min.", "r²SCAN single point, 24 runs: from 29 s (36 atoms, 2×2×2 k-mesh) to 66 s (48 atoms, 6 k-points) on 4 vCPUs (AMD EPYC), summing to 17 min.", "r²SCAN DFPT permittivity and Born charges with their ground state (12 atoms, 180 k-points, further k-points of its own for the field's response): 64 s on 16 vCPUs (AMD EPYC).", "phono3py and FourPhonon, phonon Boltzmann transport with three-phonon scattering and randomly sampled four-phonon processes, after a fit of force constants to given forces (12 atoms, 729 three-phonon q-points): 6.3 min on 16 vCPUs (Intel Xeon).", "Together these used 13 vCPU-hours."]}}